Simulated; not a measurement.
{"material": "amorphous Si₇₃C₂₇ at 2.321 g/cm³", "nominal_atomic_percent": {"C": 27.0, "Si": 73.0}, "how_its_cells_were_made": "Learned potentials (NEPs) cooled 6 melts of about 100 atoms (starting temperature 2900 to 3300 K) at 6.3 to 29 K/ps, at the stated density. Of several coolings of each, the amorphous one of lowest energy was annealed by the learned potential PET-MAD. The amorphous ones were 5 from the NEP fitted to PBEsol. VASP, in r²SCAN+rVV10 without spin, then relaxed each glass's atoms at 0 K. Springs hindered gas molecules from forming while it was hot. The density is an input. So fast a quench leaves far more dangling bonds than a real film has, and the composition may really crystallise or unmix.", "remarks": ["Some of these results are doubtful; see the notes after them."], "cell": "Number 3 of 5. One cell's values scatter about the glass's.", "atoms_in_the_cell": {"C": 27, "Si": 73}, "structure": {"method": "A learned potential's quench, last relaxed in r²SCAN+rVV10 by our DFT code.", "cubic_cell_side_angstrom": 11.932, "positions_angstrom": {"C": [[8.74, 11.4, 6.5], [5.39, 10.57, 1.82], [7.67, 3.65, 4.23], [5.85, 6.21, 3.48], [4.58, 3.59, 5.02], [8.11, 8.8, 7.78], [5.58, 1.72, 8.81], [2.76, 11.11, 11.78], [4.43, 0.82, 3.75], [6.05, 11.39, 10.91], [8.6, 1.88, 8.31], [6.5, 1.41, 5.97], [5.61, 3.3, 2.08], [3.6, 4.03, 7.92], [5.64, 8.07, 6.15], [2.78, 2.03, 10.01], [0.59, 11.52, 9.72], [3.49, 1.15, 6.78], [8.29, 6.29, 5.62], [5.75, 10.84, 7.53], [3.98, 1.24, 0.85], [6.4, 10.63, 4.67], [6.69, 4.18, 7.22], [7.44, 0.84, 2.95], [3.6, 11.07, 9.06], [2.57, 3.13, 2.75], [5.55, 8.56, 9.46]], "Si": [[2.81, 4.89, 2.07], [9.24, 1.68, 10.12], [2.32, 9.3, 11.42], [9.67, 3.38, 11.67], [9.74, 2.76, 6.98], [5.94, 11.71, 3.21], [2.04, 9.72, 5.99], [4.25, 6.86, 6.52], [6.86, 11.55, 6.23], [3.83, 2.23, 8.38], [3.46, 5.37, 9.33], [8.71, 7.01, 7.4], [8.77, 11.38, 2.39], [1.05, 11.57, 4.77], [3.69, 8.05, 1.16], [0.76, 8.58, 7.67], [3.97, 9.69, 2.78], [2.88, 11.66, 3.36], [4.75, 1.71, 5.41], [9.55, 0.88, 5.55], [4.87, 4.55, 6.63], [0.19, 9.74, 9.81], [4.05, 2.46, 11.39], [9.19, 11.91, 8.23], [7.7, 4.4, 10.7], [5.99, 8.91, 1.04], [0.13, 3.99, 0.08], [7.31, 5.41, 8.58], [9.21, 6.1, 2.23], [10.75, 7.89, 6.42], [6.68, 9.55, 10.74], [5.57, 6.66, 9.73], [2.68, 3.47, 4.62], [8.07, 4.42, 5.9], [2.57, 7.34, 4.97], [3.95, 6.63, 3.13], [5.16, 9.32, 4.83], [9.0, 9.56, 6.26], [5.91, 4.24, 3.7], [6.84, 7.24, 4.83], [4.63, 11.49, 0.33], [7.86, 9.46, 4.14], [4.19, 2.13, 2.42], [8.84, 3.73, 2.64], [0.53, 5.59, 2.12], [0.13, 2.4, 7.46], [5.4, 11.77, 9.16], [1.65, 4.24, 7.77], [3.73, 9.18, 9.53], [11.0, 2.61, 3.2], [7.19, 2.18, 1.64], [1.79, 1.55, 5.94], [2.72, 7.39, 8.29], [10.81, 0.28, 3.78], [9.91, 6.44, 4.56], [6.24, 9.03, 7.73], [2.32, 0.07, 10.12], [1.46, 5.27, 5.59], [3.8, 11.22, 7.21], [4.66, 4.35, 0.72], [11.31, 0.69, 8.99], [6.2, 2.5, 10.42], [7.39, 0.82, 11.48], [11.01, 6.38, 0.53], [1.81, 3.79, 10.19], [11.55, 4.72, 4.27], [6.23, 5.84, 11.84], [6.91, 6.87, 1.94], [8.78, 9.75, 9.36], [6.87, 2.29, 7.61], [2.29, 0.44, 1.18], [1.0, 2.47, 1.79], [7.69, 1.8, 4.56]]}}, "density": {"method": "It's an input.", "g_per_cm3": 2.32}, "pressure": {"method": "The static pressure at that density, in r²SCAN+rVV10 by our DFT code.", "known_error": "It was within 1.5 GPa of VASP's in 19 films. It depends on the quench, and isn't a prediction of a deposited film's stress.", "gpa": -4.8}, "thermal_conductivity": {"method": "Calculated by the harmonic theory of Allen and Feldman, in r²SCAN+rVV10 without spin, by our plane-wave PAW DFT code. That relaxed the cell's atoms again at its volume, to 0.003 eV/Å, and found its force constants by perturbation theory, at 500 eV and the k-point (¼, ¼, ¼). They were interpolated to 4×4×4 wavevectors. The long-ranged forces of the Born charges are left out in this cell, where the filled and empty levels at that k-point, which may be a defect's, lie within 0.5 eV, and the levels there are smeared by 0.05 eV. A mode's diffusivity sums its couplings to the others by the heat flux, and we gave that sum's delta function a Gaussian's standard deviation of 1.3 meV, which is four spacings of the lower half of the modes. The modes have Bose–Einstein statistics, and the structure is frozen at every temperature. Anharmonicity, the long free paths of sound waves, any electrons' heat and a film's interfaces are left out.", "known_error": "It failed its check, and can read far too low. For 17 films of silicon nitride, silicon and carbon at room temperature, it gave a median 0.7 of the measured value, and 0.4 to 1.0 for eight in ten. It told them apart no better than one constant does. Hydrogenated silicon came out at a third of the measured value, and a bulk diamond-like carbon at under a tenth. Three carbon films read 0.8 to 1.5 at room temperature, and 0.4 to 0.9 at 100 K.", "cautions": ["Some of these results are doubtful; see the notes after them."], "at_300_k_w_per_m_k": 0.657, "along_x_y_and_z_at_300_k_w_per_m_k": [0.59, 0.704, 0.677], "by_temperature_w_per_m_k": {"100 K": 0.335, "150 K": 0.478, "200 K": 0.566, "250 K": 0.621, "300 K": 0.657, "400 K": 0.698, "500 K": 0.719, "600 K": 0.731}, "notes_on_the_results": {"cautions": ["In this cell, halving or doubling the Gaussian changes the value at 100 K by 11%."]}}, "notes_on_the_results": {"remarks": ["1 of the 6 melts ended with crystallites or stacked layers, and is left out.", "The cells that count have small voids, as 2% of their volume lies over 2.5 Å from any atom."]}, "run_times": ["r²SCAN+rVV10 relaxation, perturbation theory and Allen–Feldman sums in our DFT code (100 atoms): 574 s on 16 vCPUs (AMD EPYC)."]}